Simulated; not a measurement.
{"capacitor": "A film of polar (Pca2₁) HfO₂ (001), 8 cation planes thick, at the polar bulk's lattice, between N-ended VN(111) electrodes", "model": "It's a periodic stack at 0 K, which starts as one domain with abrupt, coherent interfaces, though the search may move their outermost anions. One slab of the electrode joins the film's top to the next image's bottom, which shorts the capacitor. The cell's area is 78.5 Å², each plane has 6 of the film's cations, and the electrodes are strained onto it. Unless a change is named, the film starts stoichiometric, with each face ending in half of a plane of O, one for each outermost cation. Polarisation is counted from the cubic fluorite's, with every O kept between its two planes of cations.", "method": "Plane-wave PAW DFT in VASP 6.6.1 at 520 eV, with 2 irreducible k-points, Gaussian smearing of 0.15 eV and no spin. For each face the learned potential PET-MAD proposed structures, from a basin-hopping search of the registry and the outermost atoms' places, at one orientation of the electrode. Where it found several low ones, they were ranked by three DFT steps each, in a film of 6 cation planes whose middle was held as in the bulk. The whole stack's atoms and its third cell vector were then relaxed in r²SCAN+rVV10, with PET-MAD proposing the steps. Every other method is a single point on that structure. A barrier is the distance from the Fermi level to the film's band edge, extrapolated to its outermost cations along the straight line of the electrostatic potential at its middle's atoms, whose slope is the field. In a polar (001) fluorite that line is fitted with a tail from each face, which falls to 31% a plane, so its field is the one that the middle would have without the faces' distortions. r²SCAN+rVV10's edges are those of a crystal that repeats the film's middle, on a Γ-centred mesh and without spin–orbit coupling. Each other method's edges are those, moved by its difference from r²SCAN+rVV10 in the bulk. r²SCAN+rVV10, PBEsol, LDA and RPBE, whose gaps are too small, are each self-consistent in the whole stack. The values with HSE06's edges keep r²SCAN+rVV10's potential and Fermi level in the stack. The polarisation is the Berry phase of the crystal that repeats the middle, and the displacement field adds the electrons' response to the film's field, by PBEsol's optical permittivity. A layer's offset is null where it lacks a fifth or more of the bulk's anions. A contact is a pair within 1.2 times the sum of its covalent radii, and isn't a bond where anions lie between two metals.", "known_errors": "These ideal interfaces miss our marks against measured ones, which are rough, oxidised and full of defects. Our 52 barriers with HSE06's edges are a mean of 0.6 eV (28%) off, counting three that we couldn't calculate as wholly wrong, and their changes between electrodes 0.47 eV (94%), with 71% of signs right. In GaN the Fermi level always came out too near the valence band, by up to 1.2 eV. In our own tests, HSE06 in the whole stack differed from its edges alone by a mean of 0.15 eV, and by up to 0.7 (25%). An electrode twice as thick moved two stacks' barriers by up to 0.07 eV (3%), and Quantum ESPRESSO matched VASP's PBEsol barriers to a mean of 0.01 eV (under 1%). The barriers' changes on switching also miss our mark. Eight are a mean of 0.7 eV (130%) from measured ones, which is worse than guessing no change. SrRuO₃'s screening length on BaTiO₃ is 2.1 and 3.4 times two measured ones. An electrode twice as thick moved two stacks' changes by 0.05 eV (14 and 10%). Faces of nearly the same energy can have very different barriers, and the search can miss a lower one. Between HfO₂, Hf₀.₅Zr₀.₅O₂ and ZrO₂ on one electrode, beyond the usual shift between those films, 30% of the barriers differed by over 0.25 eV (14% of their mean), and the worst by 2.5 eV, which can reverse the change on switching. So such a difference may come from the face that was found, and not from the film or electrode.", "numerical_checks": "The relaxation took 30 DFT points, and left a largest force of 0.035 eV/Å. With the faces' tails fitted, r²SCAN+rVV10's voltage across the film, as the top's barrier less the bottom's, is 2.05 V, where a plain line gives 1.57. A single point with spin ended with moments of up to 1.13 µB, on V, and an energy 0.797 eV a cell lower. A finer k-mesh moves PBEsol's barriers by up to 0.013 eV (0.3% of its gap), and the voltage across the film from 1.936 to 1.932 V (by 0%). Spin moves r²SCAN+rVV10's barriers by up to 0.092 eV (1.9% of its gap), and the voltage across the film from 2.049 to 2.062 V (by 1%).", "the_film's_bulk": {"lattice": "stress-free", "atoms_in_its_cell": 12, "that_cell's_r²SCAN+rVV10_edges_A": [5.221, 5.012, 5.035], "angles_deg": [90.0, 90.0, 90.0], "gaps_eV": {"r²SCAN+rVV10": 4.95, "PBEsol": 4.36, "LDA": 4.28, "RPBE": 4.54, "TASK": 5.82, "HSE06": 6.12}, "the_polar_phase's_r²SCAN+rVV10_polarisation_across_the_film_uC_per_cm2": 54.8, "its_PBEsol_optical_permittivity": 5.0}, "the_electrodes": {"crystal": "rock-salt VN", "face": "N-ended VN(111)", "r²SCAN+rVV10_bulk_a_b_c_A": [4.097, 4.097, 4.097], "principal_strains_to_fit_the_film_percent": [4.1, 3.8], "atomic_planes": 9, "atoms_in_its_first_plane": {"N": 10}}, "on_switching": {"about": "The downward state is the upward one inverted. Each polarity has its own lowest interfaces, so these include any change in their bonding or registry, which a real electrode may not follow. The effective screening length is ε₀ times the barrier's change over the displacement field's, and is negative where that bonding outweighs the imperfect screening.", "either_electrode": {"electron_barrier_with_the_polarisation_pointing_away_less_towards_it_eV": {"r²SCAN+rVV10": -2.05, "PBEsol": -1.94, "LDA": -1.89, "RPBE": -1.95, "the_methods_agree_in_sign": "yes", "PBEsol_on_a_finer_k-mesh": -1.93, "r²SCAN+rVV10_with_spin": -2.06}, "r²SCAN+rVV10_effective_screening_length_A": -0.117}}, "polarised_upwards": {"outcome": "It stays polar, with 132% of the bulk's polarisation across its middle.", "between_the_outermost_cation_planes_A": 17.24, "barriers_at_the_bottom_and_top_eV": {"HSE06's edges on r²SCAN+rVV10's line-up": {"for_electrons": [2.79, 4.84], "for_holes": [3.45, 1.4]}, "r²SCAN+rVV10": {"for_electrons": [2.37, 4.42], "for_holes": [2.7, 0.66]}, "PBEsol": {"for_electrons": [2.08, 4.01], "for_holes": [2.41, 0.48]}, "LDA": {"for_electrons": [2.03, 3.92], "for_holes": [2.38, 0.49]}, "RPBE": {"for_electrons": [2.22, 4.16], "for_holes": [2.45, 0.51]}, "PBEsol_on_a_finer_k-mesh": {"for_electrons": [2.07, 4.0], "for_holes": [2.42, 0.49]}, "r²SCAN+rVV10_with_spin": {"for_electrons": [2.45, 4.51], "for_holes": [2.63, 0.56]}}, "upward_field_in_the_film_MV_per_cm": {"r²SCAN+rVV10": 11.9, "PBEsol": 11.2, "LDA": 11.0, "RPBE": 11.3}, "r²SCAN+rVV10_in_the_middle": {"upward_polarisation_of_its_structure_at_no_field_uC_per_cm2": 72.3, "upward_displacement_field_uC_per_cm2": 77.5, "strain_across_the_film_percent": -0.9}, "r²SCAN+rVV10_cation_planes_from_the_bottom": {"height_A": [0.0, 2.47, 4.99, 7.49, 9.99, 12.48, 14.91, 17.24], "cations'_offset_above_their_layer's_anions_A": [null, 0.36, 0.38, 0.37, 0.38, 0.39, 0.4, null], "that_offset_in_the_bulk_A": [0.29, 0.29, 0.29, 0.29, 0.29, 0.29, 0.29, 0.29], "states_at_the_Fermi_level_per_eV_and_cation": [0.012, 0.00045, 3.9e-05, 3.7e-06, 1.3e-05, 0.00013, 0.0013, 0.027], "nearest_phase_of_each_pair_of_neighbouring_layers": ["polar upwards", "polar upwards", "polar upwards", "polar upwards", "polar upwards", "polar upwards, but distorted", "polar upwards, but distorted"], "cations'_mean_Bader_charge_e": [2.62, 2.65, 2.65, 2.65, 2.66, 2.66, 2.66, 2.58]}, "r²SCAN+rVV10_interfaces": {"bottom": {"outermost_cations_to_the_electrode's_first_plane_A": 3.47, "that_plane's_buckling_A": 1.7, "outermost_non-metals'_heights_beyond_those_cations_A": {"O": [1.19, 1.27, 1.29, 1.33, 1.45, 1.53]}, "contacts_from_the_film_to_the_electrode": [{"pair": "O–V", "per_nm2": 7.6, "shortest_and_mean_A": [1.73, 1.88]}, {"pair": "Hf–N", "per_nm2": 2.5, "shortest_and_mean_A": [2.23, 2.33]}, {"pair": "Hf–V", "per_nm2": 12.7, "shortest_and_mean_A": [2.84, 3.5]}], "the_film_is_reconstructed_here": "Its atoms under the outermost cations lie up to 0.6 Å from the bulk's sites.", "Bader_charge_of_the_electrode's_nearer_half_e_per_nm2": 2.01, "outermost_non-metals'_mean_Bader_charges_e": {"O": -1.18}, "search": "PET-MAD relaxed 192 structures, and DFT tried 4. In J/m² over the chosen one they had 0.00, 0.22, 0.05, 0.36 in r²SCAN+rVV10, roughly, and 0.00, 0.12, 0.14, 0.16 on PET-MAD."}, "top": {"outermost_cations_to_the_electrode's_first_plane_A": 2.04, "that_plane's_buckling_A": 0.34, "outermost_non-metals'_heights_beyond_those_cations_A": {"O": [-0.23, -0.23, -0.14, -0.04, 0.29, 0.34]}, "contacts_from_the_film_to_the_electrode": [{"pair": "O–V", "per_nm2": 2.5, "shortest_and_mean_A": [1.89, 1.95]}, {"pair": "Hf–N", "per_nm2": 15.3, "shortest_and_mean_A": [2.17, 2.5]}, {"pair": "Hf–V", "per_nm2": 22.9, "shortest_and_mean_A": [2.93, 3.43]}], "the_film_is_reconstructed_here": "Its atoms under the outermost cations lie up to 0.8 Å from the bulk's sites.", "Bader_charge_of_the_electrode's_nearer_half_e_per_nm2": -3.55, "outermost_non-metals'_mean_Bader_charges_e": {"O": -1.24}, "search": "PET-MAD relaxed 192 structures, and DFT tried 4. In J/m² over the chosen one they had 0.00, 0.09, 0.14, 0.13 in r²SCAN+rVV10, roughly, and 0.00, 0.01, 0.01, 0.04 on PET-MAD."}}, "r²SCAN+rVV10_structure": {"formula": "O96Hf48N50V40", "cell_A": [[5.221, 0.0, 0.0], [0.0, 15.035, 0.0], [1.859, -3.27, 32.051]], "only_these_atoms_are_printed": "those from 0.7 Å inside the outermost cations' planes to 3.7 Å outside", "atoms_x_y_z_A": "N 3.17 12.40 -3.68; N 5.05 2.19 -3.65; V 3.52 1.66 -2.89; V 0.68 3.58 -2.85; V 4.80 9.10 -2.76; V 4.62 12.64 -2.54; N 4.98 10.95 -2.22; N 2.18 2.84 -2.21; O 4.93 4.13 -1.53; O 3.77 8.47 -1.45; O 1.03 8.91 -1.33; O 3.94 1.13 -1.29; O 3.58 13.39 -1.27; O 0.82 13.52 -1.19; Hf 2.29 7.78 -0.16; Hf 2.39 2.26 -0.07; Hf 4.94 9.89 -0.04; Hf 4.84 14.69 -0.02; Hf 2.20 12.61 0.06; Hf 4.85 5.02 0.23; O 3.04 5.89 0.28; O 0.60 6.71 0.44; O 3.11 10.81 0.48; O 0.65 1.41 0.52; O 1.96 1.80 17.01; O 4.59 0.62 17.02; O 1.97 6.76 17.10; Hf 0.03 7.32 17.17; Hf 2.69 15.03 17.18; Hf 2.56 9.93 17.20; O 1.92 11.79 17.21; Hf 0.06 2.43 17.27; Hf 2.59 4.89 17.29; Hf 0.09 12.57 17.34; O 4.60 5.44 17.54; O 4.47 10.71 17.58; N 3.64 3.40 19.14; N 1.15 4.67 19.15; N 0.78 13.82 19.18; N 0.61 7.82 19.20; N 3.20 9.23 19.24; N 3.26 0.29 19.28; N 0.77 1.77 19.32; N 3.60 12.38 19.39; N 3.34 6.31 19.39; V 4.36 10.76 19.46; V 4.53 4.93 19.48; N 0.93 10.77 19.49; V 1.49 0.05 20.17; V 4.08 7.92 20.19; V 4.05 14.01 20.22; V 1.40 9.02 20.26; V 1.61 3.14 20.31; V 4.33 1.90 20.37; V 1.75 6.09 20.45; V 1.78 12.18 20.56"}}, "notes_on_the_results": {"doubts": ["In this stack, the bottom electrode's planes 1 and 2, counted from the film, rearranged, with atoms up to 1.2 Å (rms) from its crystal's sites.", "In this stack, the top electrode's plane 2, counted from the film, rearranged, with atoms 0.4 Å (rms) from its crystal's sites."]}, "run_times": ["r²SCAN+rVV10 relaxation of the film's bulk crystal in VASP (12 atoms): 678 s on 32 vCPUs (AMD EPYC).", "r²SCAN+rVV10, PBEsol, LDA, RPBE, TASK band edges of the film's bulk crystal in VASP (12 atoms): 100 s on 32 vCPUs (AMD EPYC).", "HSE06 band edges of the film's bulk crystal in VASP (12 atoms): 1,671 s on 32 vCPUs (AMD EPYC).", "r²SCAN+rVV10 Berry phases and PBEsol optical permittivity of the film's bulk crystal in VASP (12 atoms): 1,045 s on 32 vCPUs (AMD EPYC).", "r²SCAN+rVV10 relaxation of an electrode's bulk crystal in VASP (8 atoms): 736 s on 16 vCPUs (AMD EPYC).", "search for an interface's structure with the learned potential PET-MAD, 2 runs (162 atoms): 898 to 1,149 s each on 32 vCPUs (AMD EPYC).", "first relaxation of a capacitor with the learned potential PET-MAD, 8 runs (198 to 234 atoms): 23 to 65 s each on 8 vCPUs (AMD EPYC, Intel Xeon).", "r²SCAN+rVV10 relaxation of a capacitor in VASP, with steps from PET-MAD, 11 runs (198 to 234 atoms): 2,828 to 7,418 s each on 32 vCPUs (AMD EPYC, Intel Xeon).", "r²SCAN+rVV10 single point of a capacitor in VASP, with Bader charges by critic2 (234 atoms): 2,660 s on 32 vCPUs (AMD EPYC).", "PBEsol, LDA, RPBE single points of a capacitor in VASP (234 atoms): 2,303 s on 32 vCPUs (AMD EPYC).", "PBEsol single point of a capacitor in VASP (234 atoms): 1,536 s on 32 vCPUs (Intel Xeon).", "r²SCAN+rVV10 single point of a capacitor with spin in VASP (234 atoms): 6,745 s on 32 vCPUs (Intel Xeon).", "single points of a capacitor in VASP, with no result: 3,293 s on 32 vCPUs (AMD EPYC).", "r²SCAN+rVV10 band edges and Berry phase of a crystal that repeats the film's middle in VASP (12 atoms): 78 s on 32 vCPUs (AMD EPYC)."]}